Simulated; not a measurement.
{"formula": "BaMgCuSn2", "space_group": "I-4m2", "property": "Mössbauer parameters", "of": {"nucleus": "119Sn"}, "method": {"name": "r²SCAN", "program": "dft", "known_error": "In our tests its isomer shifts missed 27 measured ones by 0.12 mm/s on average, and its splittings were typically a quarter off, and too large for tin(II)."}, "notes": ["The parameters are for atoms at rest. Velocities are for the γ ray of 23.87 keV. The splitting has the sign of eQVzz, for the excited level's tabulated quadrupole moment Q of −132 mb (Stone, IAEA, INDC(NDS)-0833, 2021).", "The isomer shift is against CaSnO₃ or SnO₂, from the density at the nucleus by a straight line that is fitted to the measured shifts of 27 sites. How well it ranks similar crystals hasn't been tested.", "Spin–orbit coupling is left out, which can move the gradients at and beside Sn. In our tests it moved some heavy elements' by next to nothing, and Bi's in Bi₂Se₃ by over half.", "Where the asymmetry is near 1, the signs and Vzz's axis say little."], "values": {"sites": {"Sn": {"isomer_shift_mm_per_s": 1.94, "quadrupole_splitting_mm_per_s": 1.14, "Vzz_1e21_V_per_m2": -12.1, "asymmetry": 0.95, "Vzz_axis": "at right angles to c"}}}, "structure": {"cell": {"a": 4.725, "c": 11.869}, "sites": [["Ba", "2a", 0, 0, 0], ["Mg", "2c", 0, 0.5, 0.25], ["Cu", "2d", 0, 0.5, 0.75], ["Sn", "4e", 0, 0, 0.3766]], "relaxed_in": "r²SCAN", "starting_structure": "a calculated one from the Alexandria database"}, "ground_state": {"method": "r²SCAN", "program": "dft", "energy_above_hull_meV_per_atom": 68, "magnetic_order": "none"}, "notes_on_the_results": {"notes": ["By Löwdin's projections, Sn's valence shell holds 1.50 s and 3.37 p electrons, of which the p orbital along the axis of Vzz holds 1.26 electrons, and the two across it 1.06 each on average. These counts move charge from anions to cations, so they compare only between sites with like neighbours, and to about 0.03 electron. In our tests such counts followed large changes of a gradient, but not always those of about 10%. In a few test crystals an s electron was worth about +3.6 mm/s of shift, and a p electron −0.4."]}, "run_times": {"this_property": ["r²SCAN single point with electric field gradients, 2 runs (5 atoms): 35 s (1,600 k-points) and 58 s (3,087 k-points) on 4 vCPUs (AMD EPYC).", "r²SCAN single point (5 atoms, 864 k-points): 30 s on 4 vCPUs (AMD EPYC).", "Together these used 8.2 vCPU-minutes."]}}